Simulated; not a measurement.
{"formula": "LaPt2Ga5", "space_group": "Immm", "property": "optical response and colour of a metal", "method": {"name": "r²SCAN", "program": "dft", "known_error": "In our tests on 21 metals, its reflectance near 633 nm missed the measured one by 4 percentage points in the median, but by 19 to 28 in copper, TiN and AuAl₂, and in an earlier test by 38 in VN."}, "notes": ["The spectrum is that of independent particles, without local fields or spin–orbit coupling. The free electrons' damping isn't calculated, but taken as 0.1 eV. The transitions between bands are smeared by 0.1 eV, and their lifetimes, which would smooth peaks and dips, are left out.", "A reflectance is a flat surface's at normal incidence, and the colour is that of its mirror reflection in daylight. They and ε are means over polarisations. The film is free-standing and has that mean ε, and the sunlight is AM1.5G. The sphere is far smaller than the wavelength, and a value for a range is a mean over photon energy.", "r²SCAN misplaces the f levels of La, so the transitions from or to them are unreliable.", "The lowest plasmon is taken as the first energy at which ε₁ rises through zero with an ε₂ under 2, or under 5 if that zero is sharp. The strongest peak of energy loss can lie far higher. Over 8 eV ε₁ often grazes zero, so the plasmon can be many eV wide, and another zero could have counted. Its energy hasn't been tested against measurement."], "structure": {"cell": {"a": 4.159, "b": 7.187, "c": 9.969}, "sites": [["La", "2a", 0, 0, 0], ["Pt", "4j", 0.5, 0, 0.2598], ["Ga", "2d", 0.5, 0, 0.5], ["Ga", "8l", 0, 0.1914, 0.3546]], "relaxed_in": "r²SCAN", "starting_structure": "a calculated one, made by putting other elements into a structure from the Materials Project or the Crystallography Open Database and relaxing it with the learned potential PET-OMat"}, "values": {"unscreened_plasma_energy_of_free_electrons_eV": 5.04, "least_unscreened_plasma_energy_over_polarisations_eV": 4.13, "polarisation_of_plasmon_and_onset": "along c", "lowest_plasmon_eV": 13.86, "interband_onset_eV": null, "reflectance_percent": {"450 nm": 58, "550 nm": 57, "633 nm": 58, "650 nm": 59}, "permittivity_at_633_nm": {"ε1": -1.9, "ε2": 24}, "interband_ε2": {"0.5 eV": 33, "0.75 eV": 35, "1 eV": 32, "1.25 eV": 29, "1.5 eV": 27, "2 eV": 23, "3 eV": 15, "5 eV": 7.5}, "plasmonic_quality_−ε1/ε2_at_633_nm": 0.08, "colour_CIELAB": {"L*": 80, "a*": 0, "b*": -1, "C*": 1}, "sunlight_absorbed_by_an_opaque_piece_percent": 39, "daylight_through_a_10_nm_film_percent": 19, "width_of_hyperbolic_range_eV": 0.0, "absorption_of_a_small_sphere_in_water_um2_per_um3": {"400 to 700 nm": 14, "700 to 1350 nm": 4.8}, "mean_interband_ε2_from_800_to_2500_nm": 32}, "ground_state": {"method": "r²SCAN", "program": "dft", "energy_above_hull_meV_per_atom": 47, "magnetic_order": "none"}, "notes_on_the_results": {"notes": ["The free electrons' plasma energy is 5.04 eV (5.2 along a, 4.1 along b and 5.7 along c). The plasmon is given for light polarised along c, where the crystal conducts best. That polarisation's ε₁ first rises through zero at 1.48 eV, but with an ε₂ of 21 that is too damped to count as a plasmon. The lowest zero that is sharp, or has little loss, is the plasmon at 13.86 eV.", "Up to 8 eV, the mean ε₂ of the transitions between bands has a local peak of 35 at 0.8 eV. For light polarised along c, the ε₂ of the transitions between bands is already over 1 at 0.3 eV, the lowest energy that is looked at, so no onset is given. A clear window, in which it stays under 1 just above the plasmon, is looked for only where the plasmon lies under 5 eV.", "The absorption of a small sphere of it in water has no strong, clear peak between 0.5 and 5 eV, but rises to 68 μm² per μm³ by 5 eV. The sphere's plasmon needs ε₁ near −3.5 and a small ε₂.", "From 1.08 eV to 1.92 eV, ε₁ is negative for one polarisation and positive for another, and that is the widest of several such stretches. But to count as hyperbolic it has to be larger in size than ε₂ in both, and no such range is 0.05 eV wide. Within that stretch it comes nearest at 1.60 eV, where ε is −5.5 + 27i along a, 6.4 + 30i along b and 3.7 + 25i along c."]}, "run_times": {"this_property": ["r²SCAN single point with independent-particle optics (8 atoms, 432 k-points, 66 empty bands, k·p interpolation between the k-points): 20 min on 4 vCPUs (AMD EPYC)."]}}